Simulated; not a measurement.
{"formula": "Sc2ZrSe", "space_group": "Cmcm", "property": "relaxed structure and formation energy", "method": {"name": "r²SCAN", "program": "dft", "known_error": "On compounds other than oxides and halides in our tests, it missed measured formation enthalpies by 0.06 eV per atom and volumes by 1.6% on average. Its competing phases and elements may have used any of our builds. Put on one zero, their energies agreed within 0.13 meV per atom in nine of ten, but about one magnetic run in fifty ended in another state."}, "notes": ["A learned potential took the relaxation's first steps, and DFT finished it. No distortion of lower symmetry was looked for, except any that an order of spins or orbitals brings, so the crystal may be unstable against one.", "The hull is built from a list of measured and predicted phases of these elements, in the same method. Most of those were relaxed by a learned potential and then loosely by DFT, which in a few left the potential's cell as it was.", "In our tests the cohesive energies of 22 transition metals missed by 0.4 eV per atom on average, and a compound carries its elements' errors in proportion.", "The states at the Fermi level are averaged over about 0.1 eV.", "Our list of phases has no other structure of this formula, so none was compared."], "values": {"formation_energy_eV_per_atom": -0.856, "energy_above_hull_meV_per_atom": 67, "cohesive_energy_eV_per_atom": 4.92, "band_gap_eV": 0.0, "states_at_fermi_level_per_eV_per_atom": 0.8, "unenhanced_sommerfeld_coefficient_mJ_per_K2_per_mol_of_atoms": 1.87, "density_g_per_cm3": 5.2, "volume_Å3_per_atom": 20.75, "magnetic_order": "none", "dimensions_of_bonding": 3, "is_polar": false, "nearest_neighbours_Å": {"Sc–Se": 2.75, "Zr–Se": 2.84}, "neighbours": {"Sc": "3 Se (2 at 2.75 and 1 at 2.89 Å), 6 Sc (3 at 2.98 to 3.10 and 3 at 3.57 to 3.66 Å) and 5 Zr (2 at 3.19, 2 at 3.32 and 1 at 3.71 Å)", "Zr": "3 Se (2 at 2.84 and 1 at 3.13 Å), 10 Sc (4 at 3.19, 4 at 3.32 and 2 at 3.71 Å) and 2 Zr at 3.57 Å", "Se": "6 Sc (4 at 2.75 and 2 at 2.89 Å) and 3 Zr (2 at 2.84 and 1 at 3.13 Å)"}, "lowest_mixture_of_other_formulas": [{"formula": "ScSe", "space_group": "P6_3/mmc", "share_of_atoms": 0.5, "formation_energy_eV_per_atom": -1.836, "structure_is_by_analogy": true}, {"formula": "ScZr8", "space_group": "P6/mmm", "share_of_atoms": 0.281, "formation_energy_eV_per_atom": -0.02, "structure_is_by_analogy": true}, {"formula": "Sc", "share_of_atoms": 0.219}], "energy_above_that_mixture_meV_per_atom": 67}, "structure": {"cell": {"a": 3.575, "b": 10.675, "c": 8.702}, "sites": [["Sc", "8f", 0, 0.1359, 0.0395], ["Zr", "4c", 0, 0.4382, 0.25], ["Se", "4c", 0, 0.7312, 0.25]], "relaxed_in": "r²SCAN", "before_relaxation": {"source": "a calculated one from the Alexandria database", "space_group": "Cmcm", "cell": {"a": 3.568, "b": 10.698, "c": 8.73}, "sites": [["Sc", "8f", 0, 0.1354, 0.0394], ["Zr", "4c", 0, 0.4399, 0.25], ["Se", "4c", 0, 0.7319, 0.25]]}}, "notes_on_the_results": {"notes": ["Through its 3 Se, Sc shares edges with 3 Sc and 1 Zr, and corners with 9 Sc (Sc–Se–Sc 81 to 140°) and 7 Zr. Through its 3 Se, Zr shares edges with 2 Sc, and corners with 14 Sc and 6 Zr (Zr–Se–Zr 78 to 141°).", "The formation energy is relative to hcp Sc (ferromagnetic in r²SCAN, unlike the real metal; the moments lower that metal by about 40 meV per Sc atom), ω-Zr (lower in r²SCAN than its usual form) and trigonal Se.", "The ScSe in the mixture lies 33 meV per atom below a measured form, which is in space group Fm-3m (COD 1537916).", "No lower state came from starting with parallel or opposed spins. The first, coarse run had moments, which died in the relaxation."]}, "run_times": {"relaxation_and_ground_state": ["The learned potential PET-MAD, first guess at the structure, which DFT may not use (8 atoms): 15 s on 4 vCPUs (Intel Xeon).", "r²SCAN single point, 13 runs (8 atoms): from 11 s (192 k-points, light settings) to 32 s (192 k-points, spin-polarised, light settings) on 4 vCPUs (AMD EPYC), summing to 4.9 min.", "r²SCAN single point, 4 runs (16 atoms, 96 k-points, spin-polarised, light settings): 7 to 25 s each on 16 vCPUs (AMD EPYC), summing to 54 s.", "r²SCAN relaxation, 2 runs (8 atoms, 288 k-points, spin-polarised, 6 steps): 23 to 29 s each on 16 vCPUs (AMD EPYC).", "r²SCAN single point with band energies (8 atoms, 288 k-points, bands at 235 k-points): 14 s on 16 vCPUs (AMD EPYC).", "Together these used 53 vCPU-minutes."]}}